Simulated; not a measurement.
{"formula": "Li3BaCrN3", "space_group": "R-3", "property": "electric field gradients and quadrupole couplings", "method": {"name": "r²SCAN", "program": "dft", "known_error": "In our tests on 74 crystals, none a known magnet or with a U, 83 quadrupole couplings lay typically 10% from the measured ones, but small ones can be far off, and in four salts with nearly degenerate d orbitals Fe's Mössbauer splittings were mostly 1.6 to 3 times too large."}, "notes": ["The gradients are for atoms at rest. Vzz is the tensor's principal value of largest size. A coupling is the size of eQVzz/h, for the isotope's tabulated quadrupole moment Q (Stone, IAEA, INDC(NDS)-0833, 2021).", "The remaining notes are on the crystal's structure and ground state.", "r²SCAN can choose the wrong magnetic order, or give one to a crystal that really has none.", "r²SCAN puts the magnetic metals Cr, Fe and Co too low in energy beside many of their compounds, so this crystal's energy above the hull may be too high."], "caution": "Some of these results are doubtful; see the notes after them.", "structure": {"cell": {"a": 5.906, "c": 19.764}, "sites": [["Li", "18f", 0.0257, 0.3905, 0.3679], ["Ba", "6c", 0, 0, 0.162], ["Cr", "6c", 0, 0, 0.4324], ["N", "18f", 0.0068, 0.2861, 0.5951]], "relaxed_in": "r²SCAN", "starting_structure": "a guess, made by putting other elements into a structure that a learned potential had relaxed, and scaling its cell"}, "values": {"sites": {"Li": {"Vzz_1e21_V_per_m2": 0.103, "asymmetry": 0.94, "isotope": "7Li", "quadrupole_coupling_size_MHz": 0.099, "highest_NQR_line_MHz": 0.057}, "Ba": {"Vzz_1e21_V_per_m2": -14.3, "asymmetry": 0.0, "isotope": "137Ba", "quadrupole_coupling_size_MHz": 81.4, "highest_NQR_line_MHz": 40.7}, "Cr": {"Vzz_1e21_V_per_m2": 2.46, "asymmetry": 0.02, "isotope": "53Cr", "quadrupole_coupling_size_MHz": 8.92, "highest_NQR_line_MHz": 4.46}, "N": {"Vzz_1e21_V_per_m2": 0.95, "asymmetry": 0.65, "isotope": "14N", "quadrupole_coupling_size_MHz": 0.471, "highest_NQR_line_MHz": 0.429}}}, "ground_state": {"method": "r²SCAN", "program": "dft", "energy_above_hull_meV_per_atom": 54, "magnetic_order": "antiferromagnetic"}, "notes_on_the_results": {"notes": ["By Löwdin's projections, N's p orbital along the axis of Vzz holds 1.45 electrons, and the two across it 1.45 each on average. These counts move charge from anions to cations, so they compare only between sites with like neighbours, and to about 0.03 electron. In our tests an imbalance of under 0.2 electron followed the gradient poorly.", "The gradients are those of the magnetic state, whose order, uneven filling of the orbitals or slight distortion can give a site a gradient or an asymmetry that the structure's symmetry forbids. Where it makes a site's atoms differ, the largest is given. Vzz runs from +0.92 to +0.95 at N. An NQR line leaves out the hyperfine field of that order, which would split it.", "Where the asymmetry is near 1, Vzz's sign and axis say little.", "The remaining notes are on the crystal's structure and ground state.", "Without a U, the gap in r²SCAN of a compound with moments on an open d shell can be several times too narrow."]}, "run_times": {"this_property": ["r²SCAN single point with electric field gradients (32 atoms, 100 k-points, spin-polarised): 1.7 min on 16 vCPUs (Intel Xeon).", "r²SCAN single point (32 atoms, 100 k-points, spin-polarised): 1.9 min on 16 vCPUs (Intel Xeon).", "Together these used 57 vCPU-minutes."]}}